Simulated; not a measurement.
{"formula": "Ag2Al2Te3S", "space_group": "C2", "property": "self-trapping of a carrier as a small polaron", "of": {"carrier": "electron"}, "method": {"name": "r²SCAN+rVV10 supercell at one k-point, searched from several distortions in PBEsol, with the carrier's self-interaction avoided by taking its energy from an orbital of the distorted, neutral cell and its forces from a run with a twentieth of it", "program": "VASP 6.6.1, with our DFT code for the permittivities", "known_error": "In 34 cases in oxides and halides, of which only three were free holes, it agreed with measurement on whether a carrier traps itself."}, "notes": ["A starting distortion around a single atom was calculated for Al and Ag, and for no other element.", "Only a few of the crystal's bonds and sites were distorted, so a trap elsewhere isn't ruled out.", "The values leave out spin–orbit coupling.", "The remaining notes are on the crystal's structure and ground state.", "r²SCAN+rVV10 puts Cu's and Ag's filled d levels too high, so such a compound's gap is typically 0.6 to 1.1 eV too narrow, and can close."], "structure": {"cell": {"a": 12.931, "b": 6.252, "c": 6.12, "beta": 116.75}, "sites": [["Ag", "4c", 0.1121, 0, 0.8313], ["Al", "4c", 0.1183, 0.4647, 0.3849], ["Te", "2a", 0, 0.7032, 0], ["Te", "4c", 0.2476, 0.2207, 0.2635], ["S", "2b", 0, 0.2751, 0.5]], "relaxed_in": "r²SCAN+rVV10", "starting_structure": "a calculated one, made by putting other elements into a structure from the Materials Project or the Crystallography Open Database and relaxing it with the learned potential PET-OMat"}, "values": {"trapping_energy_eV": 0.0}, "ground_state": {"method": "r²SCAN+rVV10", "program": "our DFT code", "energy_above_hull_meV_per_atom": 37, "magnetic_order": "none"}, "notes_on_the_results": {"notes": ["The supercell has 48 atoms, and its images lie 11.5 Å apart. In that cell, at one mean-value k-point, away from Γ, VASP relaxed three starting distortions with PBEsol, in which none bound the electron, and then the likeliest of them with r²SCAN+rVV10. In r²SCAN+rVV10, at that k-point, the undistorted cell's lowest empty orbital is 35% on Te, 29% on Ag, 20% on Al and 16% on S, counting only what lies within spheres about the atoms, which would miss much of it if it is s-like.", "No self-trapped electron was found. From the likeliest starting structure it spread too far to count as localised in both functionals, even when the forces that it exerts on the atoms were artificially increased. So the trapping energy is given as 0. A large polaron, wider than the cell, isn't ruled out."]}, "run_times": {"this_property": ["Our DFT code, r²SCAN single point, 2 runs (8 atoms): 8 s (48 k-points) and 11 s (180 k-points) on 4 vCPUs.", "Our DFT code, r²SCAN single point with band energies, 2 runs (8 atoms, 48 k-points): 8 s (bands at 5 k-points) and 20 s (bands at 106 k-points) on 4 vCPUs (Intel Xeon 6975P-C).", "Our DFT code, r²SCAN DFPT Γ-point phonons, permittivity and Born charges with their ground state (8 atoms, 72 k-points, further k-points of its own for the field's response): 76 s on 16 vCPUs (Intel Xeon).", "pydefect, finite-size charge corrections: 2 s on 4 vCPUs (AMD EPYC)."]}}